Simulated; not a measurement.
{"formula": "HgBeSe2", "space_group": "I-42d", "property": "point defect", "of": {"defect": "Se on Hg's site"}, "method": {"name": "DD-RSH-CAM supercell at one k-point, with the atoms held where r²SCAN left them after a search in PBEsol, and corrected for its size", "program": "VASP 6.6.1, with our DFT code for the band gap and the permittivities, and pydefect 0.10.1 for the correction"}, "notes": ["Charges from +4 to −2 were calculated, in a supercell of 48 atoms whose images lie 10.6 Å apart. There, at one mean-value k-point, away from Γ, VASP relaxed 27 defect structures with PBEsol, and then, with r²SCAN, the best at each charge that the defect held. A relaxation stops, often at its first step in the second functional, once it is predicted to gain under 4 meV more in the first or 8 meV in the second, and that gain is counted. One that runs out of steps may have up to 50 meV left. The size correction (after Kumagai and Oba) uses a static permittivity of 14.3 to 17.9 by axis.", "Only the nearest neighbours are listed, so longer bonds may be left out.", "The remaining notes are on the crystal's structure and ground state.", "The gap in r²SCAN is typically 20 to 30% too narrow, by our tests."], "caution": "Some of these results are doubtful; see the notes after them.", "values": {"host_band_gap_eV": 2.17, "stable_charges": [2, 1, 0, -2], "further_charges_may_be_stable": true, "transition_levels": [{"charges": "+2/+1", "above_valence_band_eV": 0.17, "below_conduction_band_eV": 2.0}, {"charges": "+1/0", "above_valence_band_eV": 0.56, "below_conduction_band_eV": 1.61}, {"charges": "0/-2", "above_valence_band_eV": 1.8, "below_conduction_band_eV": 0.37}]}, "structure": {"cell": {"a": 5.743, "c": 10.849}, "sites": [["Hg", "4a", 0, 0, 0], ["Be", "4b", 0, 0, 0.5], ["Se", "8d", 0.3128, 0.25, 0.125]], "relaxed_in": "r²SCAN", "starting_structure": "a calculated one from the Alexandria database"}, "ground_state": {"method": "r²SCAN", "program": "our DFT code", "energy_above_hull_meV_per_atom": 30, "magnetic_order": "none"}, "notes_on_the_results": {"notes": ["VASP then ran DD-RSH-CAM on five of the defect's structures and on the perfect cell, with the atoms held. Those are the states that were stable in r²SCAN or might become so, and the hybrid hasn't tested any other charge. The valence-band top is the perfect cell's highest level, moved by r²SCAN's step from its k-point to the true top, and the gap of 2.2 eV is DD-RSH-CAM's by our DFT code. These values leave out spin–orbit coupling, which narrows the ground state's gap by 0.08 eV. DD-RSH-CAM's share of exact exchange falls from 100% at short range to 13% at long range, which is the inverse of the crystal's electronic permittivity, and is half way between at 0.4 Å.", "As the Fermi level rises through the gap, the defect's charge goes from +2 to +1, then 0, then −2. (+2/+1) lies 0.17 eV above the valence-band top and 2.00 eV below the conduction-band bottom. (+1/0) lies 0.56 eV above the valence-band top and 1.61 eV below the conduction-band bottom. (0/−2) lies 1.80 eV above the valence-band top and 0.37 eV below the conduction-band bottom. It takes more than one electron at once, but there the charge −1 lies 0.04 eV higher, so near that a negative U isn't shown.", "Counting from the valence-band top, the study from r²SCAN's energies, in HSE06's gap of 1.9 eV, has (+2/+1) at 0.11 eV; (+1/0) at 0.47 eV; (0/−2) at 1.55 eV. That puts (+2/+1) 1.75 eV, (+1/0) 1.39 eV and (0/−2) 0.30 eV below HSE06's conduction-band bottom.", "At a charge of +2, it has 4 Se at 2.58 to 2.74 Å, where Hg had 4 Se at 2.67 Å. At a charge of +1, with one unpaired electron and 81% of the atoms' spin on two Se, it has 3 Se at 2.49 to 2.75 Å, where Hg had 4 Se at 2.67 Å (of which 1 Se is now 3.08 Å away), and lies 0.5 Å off the site. At a charge of 0, it has 3 Se at 2.45 to 2.71 Å, where Hg had 4 Se at 2.67 Å (of which 1 Se is now 3.39 Å away), and lies 0.8 Å off the site. At a charge of −2, it has 2 Se at 2.47 to 2.68 Å and 1 Hg at 2.68 Å, where Hg had 4 Se at 2.67 Å (of which 2 Se are now 3.50 to 3.58 Å away), and lies 1.4 Å off the site, and one Se atom has moved 0.7 Å away from the defect's site.", "That near the valence-band top, and at so high a charge, (+2/+1) may not lie in the gap at all, given the error of the correction for the cell's size."], "on_the_method": {"known_error": "This sort of defect wasn't checked systematically, but donors' levels deeper than 0.1 eV were 0.4 eV from measured ones on average, and anion vacancies' 0.2 eV."}}, "run_times": {"this_property": ["Our DFT code, r²SCAN DFPT permittivity and Born charges with their ground state (8 atoms, 147 k-points, further k-points of its own for the field's response): 33 s on 16 vCPUs (AMD EPYC).", "Our DFT code, RPA@r²SCAN dielectric matrix at one q-point with its ground state (8 atoms, 4 k-points, 746 empty bands, 150 eV screening cutoff): 13 s on 16 vCPUs (AMD EPYC).", "Our DFT code, DD-RSH-CAM single point (8 atoms, 75 k-points): 36 s on 16 vCPUs (AMD EPYC).", "Our DFT code, DD-RSH-CAM's screened stand-in single point with band energies (8 atoms, 75 k-points, bands at 1 k-point): 33 s on 16 vCPUs (AMD EPYC).", "Our DFT code, r²SCAN single point (8 atoms, 75 k-points): 6 s on 4 vCPUs (AMD EPYC).", "Our DFT code, HSE06 single point with band energies (8 atoms, 75 k-points, bands at 1 k-point): 32 s on 16 vCPUs (AMD EPYC).", "Our DFT code, r²SCAN single point with band energies (8 atoms, 5×5×5 k-mesh, bands at 4 k-points): 8 s on 4 vCPUs (AMD EPYC).", "Our DFT code, r²SCAN DFPT Γ-point phonons, permittivity and Born charges with their ground state (8 atoms, 147 k-points, further k-points of its own for the field's response): 46 s on 16 vCPUs (AMD EPYC).", "pydefect, finite-size charge corrections, 29 runs: 1 to 5 s each on 4 vCPUs, summing to 68 s.", "Its runs, timed or not, include those on the perfect crystal, and the semilocal search for the defect's structures."]}}